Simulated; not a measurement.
{"formula": "Ag2CdGeTeSe3", "space_group": "Cm", "property": "point defect", "of": {"defect": "Al on Ge's site"}, "method": {"name": "r²SCAN+rVV10 supercell at one k-point, searched from several starting structures in PBEsol, corrected for its size, and set against HSE06's band edges", "program": "VASP 6.6.1, with our DFT code for the band edges and the permittivity, and pydefect 0.10.1 for the correction", "known_error": "Twenty-four acceptors' levels were 0.26 eV from measured ones on average, and mostly too deep; formation energies were 0.5 eV off for Schottky and Frenkel pairs, nearly all in halides, and a like calculation of neutral oxygen vacancies was 0.8 eV off."}, "notes": ["Charges from +1 to −1 were calculated, in a supercell of 48 atoms whose images lie 11.2 Å apart. There, at one mean-value k-point, away from Γ, VASP relaxed eight defect structures with PBEsol, and then, with r²SCAN+rVV10, the best at each charge that the defect held. A relaxation stops, often at its first step in the second functional, once it is predicted to gain under 4 meV more in the first or 8 meV in the second, and that gain is counted. One that runs out of steps may have up to 50 meV left. The size correction (after Kumagai and Oba) uses a static permittivity of 10.6 to 11.8 by axis, from our DFT code's perturbation theory with r²SCAN. That functional gives this crystal a direct gap of only 0.20 eV, so the permittivity is a rough one, from a coarse k-mesh that avoids the points of high symmetry.", "The remaining notes are on the crystal's structure and ground state.", "r²SCAN+rVV10 puts Cu's and Ag's filled d levels too high, so such a compound's gap is typically 0.6 to 1.1 eV too narrow, and can close."], "caution": "Some of these results are doubtful; see the notes after them.", "structure": {"cell": {"a": 8.529, "b": 8.358, "c": 7.38, "beta": 124.12}, "sites": [["Ag", "4b", 0, 0.2287, 0], ["Cd", "2a", 0.4705, 0, 0.4801], ["Ge", "2a", 0.9653, 0, 0.4816], ["Te", "2a", 0.3313, 0, 0.7476], ["Se", "2a", 0.8499, 0, 0.7087], ["Se", "4b", 0.3644, 0.2721, 0.2451]], "relaxed_in": "r²SCAN+rVV10", "starting_structure": "a calculated one from the Open Quantum Materials Database"}, "values": {"host_band_gap_eV": 0.7, "stable_charges": [0, -1], "transition_levels": [{"charges": "0/-1", "above_valence_band_eV": 0.01, "below_conduction_band_eV": 0.69, "kind": "probably a shallow acceptor"}], "formation_energy_with_fermi_level_at_valence_band_top_eV": {"0": 0.83, "-1": 0.84}, "formation_energy_with_fermi_level_in_mid_gap_eV": 0.49, "growth_for_these_energies": {"favours_the_defect": "most", "chemical_potentials_from_elements_at_0_K_eV": {"Al": -1.96, "Ge": -0.14}, "in_equilibrium_with": ["the phases into which the crystal would decompose, in its place", "elemental Te", "solid Ag₂Te from the Materials Project", "solid GeSe₂ from the Materials Project", "solid AgAlSe₂ from the Materials Project"]}, "unpaired_electrons": {"0": 1, "-1": 0}}, "ground_state": {"method": "r²SCAN+rVV10", "program": "our DFT code", "energy_above_hull_meV_per_atom": 40, "magnetic_order": "none"}, "notes_on_the_results": {"notes": ["Aligned by the mean electrostatic potential, HSE06's valence-band top lies 0.31 eV below r²SCAN+rVV10's, and its conduction-band bottom 0.23 eV above r²SCAN+rVV10's, whose gap is 0.16 eV with the supercell's settings. These values leave out spin–orbit coupling, which narrows the ground state's gap by 0.05 eV. Unless it is said below, a deep level stays put while those edges move, so its depth changes by that edge's shift.", "At a charge of 0 the hole has a wide orbital made of the band's own states, so that hole's energy is counted from the valence-band top, and moves with it from r²SCAN to HSE06.", "At a charge of −1, it has 3 Se at 2.37 Å and 1 Te at 2.61 Å, where Ge had 3 Se at 2.39 Å and 1 Te at 2.59 Å. At a charge of 0, with one unpaired electron and 51% of the atoms' spin on four Te and three Se, it has 3 Se at 2.38 Å and 1 Te at 2.63 Å, where Ge had 3 Se at 2.39 Å and 1 Te at 2.59 Å.", "These energies put the crystal 40 meV per atom above its competing phases of other formulas, so it is taken as level with them, which narrows the chemical potentials' range or fixes them.", "These further numbers aren't settled. At a charge of 0 the search for a trapped hole found one that is bound by 0.26 eV, but only 20% of it lies on its leading atom. The distortion that traps the hole costs 0.11 eV, so that its light would peak at 0.32 eV.", "The level (0/−1) is probably shallow, since nearly all of its depth is the correction for the cell's size. Only the nearest neighbours are listed, so longer bonds may be left out."]}, "run_times": {"this_property": ["Our DFT code, r²SCAN single point, 2 runs (8 atoms): 15 s (45 k-points) and 33 s (180 k-points) on 4 vCPUs (Intel Xeon).", "Our DFT code, r²SCAN single point with band energies (8 atoms, 96 k-points, bands at 194 k-points): 19 s on 16 vCPUs (AMD EPYC).", "Our DFT code, r²SCAN single point with band energies, 3 runs (8 atoms): from 17 s (96 k-points, bands at 5 k-points) to 20 s (100 k-points, bands at 4 k-points) on 4 vCPUs, summing to 56 s.", "Our DFT code, HSE06 single point with band energies, 2 runs (8 atoms, 75 k-points): 2.3 min (bands at 1 k-point) and 3.0 min (bands at 5 k-points) on 16 vCPUs (AMD EPYC).", "Our DFT code, HSE06 single point (8 atoms, 75 k-points): 2.0 min on 16 vCPUs (AMD EPYC).", "Our DFT code, r²SCAN DFPT permittivity and Born charges with their ground state (8 atoms, 36 k-points): 2.0 min on 16 vCPUs (AMD EPYC).", "Our DFT code, r²SCAN DFPT Γ-point phonons with their ground state (8 atoms, 36 k-points): 11 min on 16 vCPUs (AMD EPYC).", "pydefect, finite-size charge corrections, 13 runs: 2 to 3 s each on 4 vCPUs (AMD EPYC), summing to 33 s.", "Its runs, timed or not, include those on the perfect crystal, and any on an element, but not those behind its hull of competing phases."]}}